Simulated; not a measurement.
{"formula": "RbFeMo2O8", "space_group": "P-3m1", "property": "Bader charges", "method": {"name": "r²SCAN+U (U = 2.5 eV on Fe and 2.7 eV on Mo), with Bader's analysis of the density", "program": "our DFT code", "known_error": "In our tests on over 100 crystals, our DFT code's and VASP's mean charges of an element differed by 0.01 e in the median, and by about 0.3 e at most, in perchlorates, where our DFT code's match a calculation with all the electrons."}, "notes": ["Sites are numbered by element in the order of the structure's list, and are given only where an element's atoms differ by 0.05 e or more.", "A Bader charge is not an oxidation state: in a salt it's usually smaller, and in an alloy it also counts how the atoms share the space.", "Our own script averages the atoms' charges, and gives any maximum of the density on a bond between two like atoms of a non-metal or metalloid to those atoms.", "The remaining notes are on the crystal's structure and ground state.", "In our tests on oxides, the gap in r²SCAN with a U missed measured ones by 0.5 eV on average, and was about as often too wide as too narrow.", "r²SCAN+U can choose the wrong magnetic order, or give one to a crystal that really has none."], "caution": "The crystal's structure or ground state is in some doubt; see the notes after the results.", "values": {"mean_charges_e": {"Rb": 0.9, "Fe": 2.07, "Mo": 2.77, "O": -1.06}, "charges_of_unlike_sites_e": {"O1": -0.96, "O2": -1.1}, "mean_basin_volumes_Å3": {"Rb": 25.6, "Fe": 7.4, "Mo": 11.5, "O": 18.1}}, "structure": {"cell": {"a": 5.708, "c": 7.472}, "sites": [["Rb", "1a", 0, 0, 0], ["Fe", "1b", 0, 0, 0.5], ["Mo", "2d", "1/3", "2/3", 0.2673], ["O", "2d", "1/3", "2/3", 0.0368], ["O", "6i", 0.1623, 0.8377, 0.3413]], "relaxed_in": "r²SCAN+U (U = 2.5 eV on Fe and 2.7 eV on Mo)", "starting_structure": "a calculated one from the Materials Project"}, "ground_state": {"method": "r²SCAN+U", "program": "our DFT code", "energy_above_hull_meV_per_atom": 0, "magnetic_order": "antiferromagnetic", "kind_of_order_is_decided_in_this_method": false}, "notes_on_the_results": {"notes": ["The basins leave out 5% of the cell, where the density is under 0.001 electrons per bohr³.", "The remaining notes are on the crystal's structure and ground state.", "The magnetic order is undecided, since the lowest states are too close to rank with confidence.", "The gap depends on the order: in r²SCAN+U and on the same k-points, another state, with a net moment of 5.0 μB per formula unit, has a gap that is 0.22 eV narrower."]}, "run_times": {"this_property": ["Our DFT code, r²SCAN+U single point with Bader charges (24 atoms, 144 k-points, spin-polarised): 41 s on 16 vCPUs (AMD EPYC)."]}}